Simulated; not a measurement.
{"formula": "In(SeO3)(OH)", "space_group": "P-1", "property": "point defect", "of": {"defect": "Zn on In's site", "site": ["In", "2i", 0.308, 0.6853, 0.4862]}, "method": {"name": "r²SCAN supercell at one k-point, searched from several starting structures in PBEsol, corrected for its size, and set against HSE06's band edges", "program": "VASP 6.6.1, with our DFT code for the band edges and the permittivity, and pydefect 0.10.1 for the correction", "known_error": "Twenty-four acceptors' levels were 0.26 eV from measured ones on average, and mostly too deep, and localised holes were up to 0.8 eV too deep; formation energies were 0.5 eV off for Schottky and Frenkel pairs, nearly all in halides, and a like calculation of neutral oxygen vacancies was 0.8 eV off."}, "notes": ["No charge more negative than −1 was calculated, so any level at which this Zn takes electrons into its own s shell is missing. Only the nearest neighbours are listed, so longer bonds may be left out. HSE06 often makes so wide a gap too narrow, by a few tenths of an eV or, in the widest, by over 2 eV, so levels may lie further from one edge or both than is given, and one just inside the true gap may be missed. The edges' error also passes into the formation energies of charged states, and of those with a shallow or localised carrier.", "The remaining notes are on the crystal's structure and ground state.", "The gap in r²SCAN is typically 20 to 30% too narrow, by our tests."], "caution": "Some of these results are doubtful; see the notes after them.", "values": {"host_band_gap_eV": 5.17, "stable_charges": [2, 0, -1], "further_charges_may_be_stable": true, "transition_levels": [{"charges": "+2/0", "above_valence_band_eV": null, "below_conduction_band_eV": null}, {"charges": "0/-1", "above_valence_band_eV": 1.63, "below_conduction_band_eV": 3.54, "kind": "hole localised at the defect"}], "formation_energy_with_fermi_level_at_valence_band_top_eV": {"+2": 0.6, "+1": 1.11, "0": 1.46, "-1": 3.09}, "formation_energy_with_fermi_level_in_mid_gap_eV": 0.5, "growth_for_these_energies": {"favours_the_defect": "most", "chemical_potentials_from_elements_at_0_K_eV": {"Zn": -2.5, "In": -3.25}, "in_equilibrium_with": ["O₂ gas at 1000 K and 1 bar", "solid ZnSeO₃ from the Materials Project", "solid ZnSeO₃·2H₂O (structure by analogy)"]}, "unpaired_electrons": {"+2": 1, "0": 1, "-1": 0}, "capture_of_a_carrier": {"charge_before": 0, "captures": "electron", "zero_phonon_line_eV": 3.54, "relaxation_energy_eV": 1.27, "mean_phonon_energy_meV": 90, "huang_rhys_factor": null, "classical_barrier_to_nonradiative_capture_eV": 1.01, "emission_peak_if_radiative_eV": 2.26, "emission_width_at_300_K_eV": 0.82}}, "structure": {"cell": {"a": 5.686, "b": 8.051, "c": 8.171, "alpha": 87.96, "beta": 79.69, "gamma": 83.1}, "sites": [["In", "2i", 0.1075, 0.0211, 0.1857], ["In", "2i", 0.308, 0.6853, 0.4862], ["H", "2i", 0.1564, 0.2393, 0.3918], ["H", "2i", 0.4873, 0.0792, 0.6972], ["Se", "2i", 0.102, 0.3596, 0.765], ["Se", "2i", 0.4285, 0.7297, 0.8817], ["O", "2i", 0.0082, 0.2146, 0.3598], ["O", "2i", 0.1432, 0.1565, 0.7074], ["O", "2i", 0.151, 0.5647, 0.3056], ["O", "2i", 0.1677, 0.8656, 0.959], ["O", "2i", 0.3269, 0.4367, 0.615], ["O", "2i", 0.3549, 0.8826, 0.3148], ["O", "2i", 0.36, 0.1806, 0.0469], ["O", "2i", 0.4737, 0.7852, 0.678]], "relaxed_in": "r²SCAN", "starting_structure": "a calculated one from the Materials Project"}, "ground_state": {"method": "r²SCAN", "program": "our DFT code", "energy_above_hull_meV_per_atom": 0, "magnetic_order": "none"}, "notes_on_the_results": {"notes": ["Charges from +3 to −1 were calculated, in a supercell of 84 atoms whose images lie 10.4 Å apart. There, at one mean-value k-point, away from Γ, VASP relaxed 19 defect structures with PBEsol, and then, with r²SCAN, the best at each charge that the defect held. A relaxation stops, often at its first step in the second functional, once it is predicted to gain under 4 meV more in the first or 8 meV in the second, and that gain is counted. One that runs out of steps may have up to 50 meV left. The size correction (after Kumagai and Oba) uses a static permittivity of 6.8 to 9.3 by axis. Of two sites it is on the one that is lowest at a charge of −1, by 0.03 eV in PBEsol. Its other charges were started only there, and on another site its levels may differ.", "Aligned by the mean electrostatic potential, HSE06's valence-band top lies 0.61 eV below r²SCAN's, and its conduction-band bottom 0.30 eV above r²SCAN's, whose gap is 4.26 eV with the supercell's settings. Unless it is said below, a deep level stays put while those edges move, so its depth changes by that edge's shift.", "The level (+2/0) isn't settled, since if the localised hole comes out too deep, it comes out too near the valence band. The crossing (+2/−1) doesn't depend on that, and lies 0.83 eV above the valence-band top. At the level (0/−1) the hole is localised on a single O (one with 1 H, 1 In and 1 Zn neighbours). Its energy is taken from the orbital that it empties, in the distorted cell with that orbital filled, since r²SCAN would spread it out, and moves with the valence-band top from r²SCAN to HSE06.", "At a charge of −1, it has 6 O at 1.98 to 2.26 Å, where In had 6 O at 2.09 to 2.23 Å. At a charge of +2, with one unpaired electron and 93% of the atoms' spin on two O, it has 4 O at 1.92 to 2.10 Å, where In had 6 O at 2.09 to 2.23 Å (of which 2 O are now 2.58 to 2.69 Å away), and lies 0.8 Å off the site, and one H atom has moved 1.4 Å away from the defect's site, and two O have formed a bond of 1.29 Å. At a charge of 0 the defect has the localised hole. 87% of its orbital is on one O. The O's bond to H, of 0.97 Å, lengthens by 0.03 Å, its bond to Zn, of 1.98 Å, lengthens by 0.27 Å, and its bond to In, of 2.07 Å, lengthens by 0.22 Å. The O moves 0.19 Å relative to those neighbours.", "At a charge of +1 it or the atoms near it can rearrange, but the best such structure that was found misses being stable by 0.08 eV where it comes nearest: it has 5 O at 1.96 to 2.15 Å, where In had 6 O at 2.09 to 2.23 Å (of which 1 O is now 2.55 Å away), and lies 0.4 Å off the site, and one H atom has moved 1.4 Å away from the defect's site, and two O have formed a bond of 1.47 Å.", "At a charge of 0 the defect can capture an electron from the conduction-band bottom, which frees 3.54 eV. The atoms then move, by 3.5 amu^½ Å in mass-weighted distance, and give 1.27 eV to phonons, so the emission peaks at 2.26 eV. Of that relaxation, 0.34 eV is the correction for the cell's size, mostly for the ions' polarisation beyond it. The motion and its forces are only those within the cell. By the forces that set off that motion, the phonons' mean energy is 90 meV, and so the Huang–Rhys factor is 14. That makes the band 0.80 eV wide at half its height in the cold, and 0.82 eV at 300 K. The two states' parabolas cross 1.0 eV up, which is the classical barrier to capture without light. Any error in HSE06's gap passes into these energies. Stiff modes rule the phonons' mean energy, and far softer ones the atoms' motion, so that Huang–Rhys factor can't be trusted. The electron is taken from its band's edge, though by this method it first traps itself in this crystal, by 1.24 eV, which would lower the zero-phonon line by as much. In our tests in GaN, this method's emission peaks were 0.15 to 0.9 eV too low.", "By this method a hole also traps itself in the perfect crystal, by 0.75 eV, so no more than the rest of its depth binds it to the defect.", "These numbers aren't settled, and are only for information. Counted from the valence-band top, the runs put the level (+2/0) at 0.43 eV.", "H₂ and O₂ are taken as no richer than at 1000 K and 1 bar, and all else is at 0 K. With the Fermi level less than 2.08 eV below the conduction-band bottom its energy is below zero, so it would form until it had pushed the Fermi level back.", "The remaining notes are on the crystal's structure and ground state.", "Learned potentials relaxed some other structures of this formula and put them higher, and DFT didn't calculate them, so one may still be lower."]}, "run_times": {"this_property": ["Our DFT code, r²SCAN single point (28 atoms, 32 k-points): 9 s on 16 vCPUs (AMD EPYC).", "Our DFT code, HSE06 single point (28 atoms, 18 k-points): 1.7 min on 16 vCPUs (AMD EPYC).", "Our DFT code, r²SCAN single point with band energies (28 atoms, 60 k-points, bands at 4 k-points): 10 s on 16 vCPUs (AMD EPYC).", "Our DFT code, r²SCAN DFPT Γ-point phonons, permittivity and Born charges with their ground state (28 atoms, 32 k-points, further k-points of its own for the field's response): 90 s on 16 vCPUs (AMD EPYC).", "pydefect, finite-size charge corrections, 29 runs: 1 to 3 s each on 4 vCPUs (AMD EPYC), summing to 74 s.", "Its runs, timed or not, include those on the perfect crystal, and any on an element, but not those behind its hull of competing phases."]}}